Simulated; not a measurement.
{"formula": "Sr2MnSbSe5", "space_group": "Cmc2_1", "property": "relaxed structure and formation energy", "method": {"name": "r²SCAN+rVV10", "program": "dft"}, "notes": ["A learned potential took the relaxation's first steps, and DFT finished it. No distortion of lower symmetry was looked for, except any that an order of spins or orbitals brings, so the crystal may be unstable against one.", "The values with spin–orbit coupling rest on a further run, with no atom moved and the spins started along c. All the others leave it out.", "The hull is built from a list of measured and predicted phases of these elements, in the same method. Most of those were relaxed by a learned potential and then loosely by DFT, which in a few left the potential's cell as it was.", "In our tests the cohesive energies of 22 transition metals missed by 0.4 eV per atom on average, and a compound carries its elements' errors in proportion.", "The states at the Fermi level are averaged over about 0.1 eV.", "A label such as Sr1 counts that element's sites, in the structure's order.", "Our list of phases has no other structure of this formula, so none was compared.", "Without a U, r²SCAN+rVV10 can turn an insulating sulfide or selenide with moments into a metal, as r²SCAN did GaV₄S₈ in our tests, though most such metals had no gap in HSE06 either.", "r²SCAN+rVV10 can give a metal moments that are too large, or that the real one lacks, and can choose the wrong order."], "caution": "Some of these results are doubtful; see the notes after them.", "values": {"formation_energy_eV_per_atom": -1.305, "energy_above_hull_meV_per_atom": 59, "cohesive_energy_eV_per_atom": 3.93, "band_gap_eV": 0.0, "states_at_fermi_level_per_eV_per_atom": 0.36, "unenhanced_sommerfeld_coefficient_mJ_per_K2_per_mol_of_atoms": 0.85, "density_g_per_cm3": 5.18, "volume_Å3_per_atom": 26.58, "magnetic_order": "ferromagnetic", "kind_of_order_is_decided_in_this_method": false, "net_moment_μB_per_formula_unit": 4.04, "formation_energy_with_spin_orbit_eV_per_atom": -1.302, "band_gap_with_spin_orbit_eV": 0.0, "states_at_fermi_level_with_spin_orbit_per_eV_per_atom": 0.36, "dimensions_of_bonding": 3, "is_polar": true, "nearest_neighbours_Å": {"Mn–Se": 2.4, "Sb–Se": 2.63, "Sr–Se": 3.12}, "neighbours": {"Sr1": "8 Se at 3.13 to 3.41 Å", "Sr2": "8 Se at 3.12 to 3.65 Å", "Mn": "4 Se (1 at 2.40, 2 at 2.45 and 1 at 2.52 Å) [MnSe₄ tetrahedron, angles 102 to 116°]", "Sb": "6 Se at 2.63 to 3.24 Å [SbSe₆ octahedron, uneven bonds, angles 81 to 96°]", "Se1": "2 Mn at 2.45 Å (116° apart), 1 Sb at 3.24 Å and 2 Sr at 3.28 and 3.65 Å", "Se2": "2 Sb at 2.82 Å (95° apart) and 3 Sr (1 at 3.15 and 2 at 3.23 Å)", "Se3": "1 Mn at 2.52 Å, 2 Sb at 2.95 Å and 3 Sr (2 at 3.41 and 1 at 3.43 Å)", "Se4": "1 Sb at 2.63 Å and 4 Sr (2 at 3.13 and 2 at 3.14 Å)", "Se5": "1 Mn at 2.40 Å and 4 Sr (2 at 3.12 and 2 at 3.13 Å)"}, "shortest_distances_of_other_pairs_Å": {"Mn–Sb": 3.72, "Sr–Mn": 3.81}, "lowest_mixture_of_other_formulas": [{"formula": "Sr3Sb4Se9", "space_group": "Pna2_1", "share_of_atoms": 0.444, "formation_energy_eV_per_atom": -1.088, "structure_is_by_analogy": true}, {"formula": "SrSe", "space_group": "Fm-3m", "share_of_atoms": 0.278, "formation_energy_eV_per_atom": -2.388, "structure_is_from": "the Materials Project"}, {"formula": "MnSe2", "space_group": "P-3m1", "share_of_atoms": 0.167, "formation_energy_eV_per_atom": -0.685, "structure_is_by_analogy": true}, {"formula": "MnSe", "space_group": "P6_3/mmc", "share_of_atoms": 0.111, "formation_energy_eV_per_atom": -0.93, "structure_is_from": "the Materials Project"}], "energy_above_that_mixture_meV_per_atom": 59}, "structure": {"cell": {"a": 4.148, "b": 18.08, "c": 12.759}, "sites": [["Sr", "4a", 0, 0.1112, 0], ["Sr", "4a", 0, 0.1264, 0.3562], ["Mn", "4a", 0, 0.4479, 0.2638], ["Sb", "4a", 0, 0.2048, 0.6544], ["Se", "4a", 0, 0.026, 0.6688], ["Se", "4a", 0, 0.2853, 0.0049], ["Se", "4a", 0, 0.3138, 0.3166], ["Se", "4a", 0, 0.3493, 0.676], ["Se", "4a", 0, 0.4912, 0.9311]], "relaxed_in": "r²SCAN+rVV10", "before_relaxation": {"source": "a calculated one from the Alexandria database", "space_group": "Cmc2_1", "cell": {"a": 4.19, "b": 18.373, "c": 12.889}, "sites": [["Sr", "4a", 0, 0.114, 0], ["Sr", "4a", 0, 0.1234, 0.3536], ["Mn", "4a", 0, 0.4496, 0.2674], ["Sb", "4a", 0, 0.2021, 0.6518], ["Se", "4a", 0, 0.0228, 0.6774], ["Se", "4a", 0, 0.2871, 0.0017], ["Se", "4a", 0, 0.3197, 0.3149], ["Se", "4a", 0, 0.3462, 0.6754], ["Se", "4a", 0, 0.4928, 0.9336]]}}, "notes_on_the_results": {"notes": ["Through its 8 Se, Sr1 shares faces with 3 Sr, edges with 3 Sr, 2 Mn and 3 Sb, and corners with 4 Sr, 2 Mn and 3 Sb. Through its 8 Se, Sr2 shares faces with 3 Sr, edges with 3 Sr, 2 Mn and 3 Sb, and corners with 4 Sr, 1 Mn and 3 Sb. Through its 4 Se, Mn shares edges with 4 Sr and 2 Sb, and corners with 3 Sr and 2 Mn (Mn–Se–Mn 116°). Through its 6 Se, Sb shares edges with 6 Sr, 2 Mn and 2 Sb, and corners with 6 Sr.", "The formation energy is relative to fcc Sr (ferromagnetic in r²SCAN+rVV10, unlike the real metal; the moments lower that metal by about 8 meV per Sr atom), antiferromagnetic δ-Mn (lower in r²SCAN+rVV10 than its usual form), rhombohedral Sb and trigonal Se.", "The MnSe₂ in the mixture lies 50 meV per atom below a measured form, which is in space group Pa-3 (COD 1010097).", "The magnetic order is undecided, since the lowest states are too close to rank with confidence."], "on_the_method": {"known_error": "On compounds with a large volume per atom in our tests, it missed measured formation enthalpies by 0.06 eV per atom and volumes by 1.7% on average. Its competing phases and elements may have used any of our builds. Put on one zero, their energies agreed within 0.13 meV per atom in nine of ten, but about one magnetic run in fifty ended in another state."}}, "run_times": {"relaxation_and_ground_state": ["The learned potential PET-OMat, first guess at the structure, which DFT may not use (18 atoms): 12 s on 4 vCPUs (AMD EPYC).", "r²SCAN+rVV10 single point (18 atoms, 20 k-points, spin-polarised): 41 s on 4 vCPUs (AMD EPYC).", "r²SCAN+rVV10 single point, 16 runs (spin-polarised): from 27 s (18 atoms, 120 k-points, light settings) to 2.3 min (72 atoms, 40 k-points, light settings) on 16 vCPUs (AMD EPYC), summing to 16 min.", "r²SCAN+rVV10 relaxation (18 atoms, 80 k-points, spin-polarised, 8 steps): 76 s on 16 vCPUs (AMD EPYC).", "r²SCAN+rVV10 single point with band energies, 2 runs (18 atoms, 192 k-points, spin-polarised): 62 s (bands at 18 k-points) and 2.0 min (bands at 118 k-points) on 16 vCPUs (AMD EPYC).", "r²SCAN+rVV10 single point with density of states (18 atoms, 81 k-points, 648-point k-mesh for the density of states, spin-polarised): 87 s on 16 vCPUs (AMD EPYC).", "r²SCAN+rVV10+SOC single point with density of states (18 atoms, 81 k-points, 648-point k-mesh for the density of states): 3.4 min on 16 vCPUs (AMD EPYC).", "Together these used 6.9 vCPU-hours."]}}